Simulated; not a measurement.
{"formula": "Pt6AgSb", "space_group": "Fm-3m", "property": "plasma frequency and Fermi velocity", "method": {"name": "r²SCAN", "program": "The DFT code and BoltzTraP2 26.3.1", "known_error": "In our tests on 28 metals, its plasma frequencies missed the measured ones by 13% in the median and were mostly too high, most of all in the magnets Fe and FeSn, at 1.7 and 2.6 times the measured."}, "notes": ["BoltzTraP2 interpolated the bands from 897 irreducible k-points. The sums over the Fermi surface are at 300 K, without spin–orbit coupling. The plasma frequency is Drude's, unscreened. All electrons are taken to have one mean free path λ, which isn't calculated. Correlations that make electrons heavier are left out."], "values": {"plasma_frequency_eV": 4.15, "rms_fermi_velocity_1e5_m_per_s": 4.23, "resistivity_times_mean_free_path_1e-16_ohm_m2": 13.6}, "structure": {"cell": {"a": 8.011}, "sites": [["Pt", "24d", 0, 0.25, 0.25], ["Ag", "4a", 0, 0, 0], ["Sb", "4b", 0.5, 0.5, 0.5]], "relaxed_in": "r²SCAN", "starting_structure": "a calculated one, made by putting other elements into a structure from the Materials Project or the Crystallography Open Database and relaxing it with the learned potential PET-OMat"}, "ground_state": {"method": "r²SCAN", "program": "dft", "energy_above_hull_meV_per_atom": 32, "magnetic_order": "none"}, "notes_on_the_results": {"notes": ["On their own k-mesh, these sums have 0.59 states per eV and atom at the Fermi level."]}, "run_times": {"this_property": ["r²SCAN single point with band energies, 3 runs (8 atoms, 7×7×7 k-mesh): from 7 s (bands at 29 k-points) to 13 s (bands at 145 k-points) on 4 vCPUs (AMD EPYC), summing to 31 s.", "r²SCAN single point with band energies, 6 runs (8 atoms, 7×7×7 k-mesh): from 8 s (bands at 364 k-points) to 16 s (bands at 897 k-points) on 16 vCPUs (AMD EPYC), summing to 74 s.", "BoltzTraP2, band interpolation and Boltzmann transport, 5 runs (8 atoms, 9 bands): from 6 s (72 irreducible k-points) to 17 s (897 irreducible k-points) on 4 vCPUs (Intel Xeon), summing to 48 s.", "Together these used 25 vCPU-minutes."]}}